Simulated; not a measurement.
{"formula": "KLuW2O8", "space_group": "C2/c", "property": "relaxed structure and ground state", "method": {"name": "PBE+U (U = 6.2 eV on W)", "program": "dft", "in_general": "The crystal is relaxed with density functional theory in a plane-wave PAW code, using PBE+U, with spin. That is PBE, a GGA functional, with Dudarev's U of 2.4 eV on V, 2.8 eV on Cr, 3.9 eV on Mn, 3.5 eV on Fe, 3.32 eV on Co, 6.2 eV on Ni, 4.38 eV on Mo and 6.2 eV on W. DFT starts from a learned potential's guess (PET-MAD or PET-OMat) where that lies near the starting structure, and from the starting structure too where the guess goes far. A few collinear magnetic orders are tried wherever a moment survives, and the relaxation keeps the starting symmetry unless such an order, or an order of the orbitals, lowers it. All this is at 0 K, for perfectly ordered crystals, without zero-point energy, spin–orbit coupling or long-range dispersion forces. Each U acts on the metal's d orbitals, made orthogonal to its neighbours' orbitals. The values are those that Wang et al. use (2021, Sci. Rep. 11, 15496), but we refitted V's, Cr's and Fe's to measured enthalpies, since theirs act on other orbitals and are too strong on these. With a U the d electrons can settle in several states. So where a magnetic ion's electrons have a choice of orbitals, or a magnet has little or no gap, the DFT code searches for the lowest state within the cell. Where its orbitals have less symmetry than the crystal, the atoms are free to follow.", "caveats": ["The reference energies of O₂, F₂, Cl₂ and each metal with a U, and most values of U, were fitted to measured formation enthalpies, which may have included this crystal's."]}, "structure": {"cell": {"a": 10.867, "b": 10.401, "c": 7.531, "beta": 131.06}, "sites": [["K", "4e", 0, 0.2049, 0.25], ["Lu", "4e", 0, 0.7753, 0.25], ["W", "8f", 0.1975, 0.4995, 0.2312], ["O", "8f", 0.0179, 0.3901, 0.9626], ["O", "8f", 0.1322, 0.0916, 0.6933], ["O", "8f", 0.1913, 0.4275, 0.4444], ["O", "8f", 0.2116, 0.1532, 0.1181]], "relaxed_in": "PBE+U (U = 6.2 eV on W)", "starting_structure": "a measured one from the Crystallography Open Database", "before_relaxation": {"space_group": "C2/c", "cell": {"a": 10.591, "b": 10.245, "c": 7.5, "beta": 130.73}, "sites": [["K", "4e", 0, 0.201, 0.25], ["Lu", "4e", 0, 0.7718, 0.25], ["W", "8f", 0.1971, 0.4999, 0.2356], ["O", "8f", 0.0233, 0.3894, 0.9686], ["O", "8f", 0.1266, 0.083, 0.6891], ["O", "8f", 0.1901, 0.4232, 0.4421], ["O", "8f", 0.2212, 0.1588, 0.1218]]}}, "values": {"volume_Å3_per_atom": 13.37, "density_g_per_cm3": 7.34, "formation_energy_eV_per_atom": -2.651, "band_gap_eV": 3.67, "least_direct_gap_eV": 3.7, "magnetic_order": "none"}, "measured": ["Measured at an unlisted temperature: a = 10.591 Å, b = 10.245 Å, c = 7.500 Å and β = 130.73° (Wang et al., Crystal Growth & Design, 2005; COD 4505086). The relaxed volume is 4.1% larger. In the measured cell, the relaxed fractional coordinates put every atom within 0.11 Å of its measured place."], "notes_on_the_results": {"notes": ["Relaxed KLuW₂O₈: space group C2/c, 24 atoms in the primitive cell, 13.37 Å³ per atom, 7.34 g/cm³", "Neighbours: K has 12 O (10 at 2.80 to 3.09 and 2 at 3.54 Å) [2 more O at 3.88 Å]. Lu has 8 O (2 at 2.23, 4 at 2.27 and 2 at 2.89 Å). W has 6 O at 1.81 to 2.25 Å [WO₆ octahedron, uneven bonds, angles 73 to 104°]. O1 has 2 W at 2.00 and 2.11 Å, 1 Lu at 2.27 Å and 1 K at 3.00 Å. O2 has 1 W at 1.81 Å, 1 Lu at 2.23 Å and 2 K at 2.88 and 3.54 Å. O3 has 2 W at 1.81 and 2.25 Å (136° apart) and 2 K at 2.80 and 2.88 Å. O4 has 1 W at 1.83 Å, 2 Lu at 2.27 and 2.89 Å and 1 K at 3.09 Å. The shortest W–W distance is 3.30 Å, Lu–W 3.64 Å, K–W 3.70 Å and K–Lu 3.77 Å.", "Formation energy: −2.651 eV per atom, from bcc K (space group Im-3m), hcp Lu (space group P6_3/mmc), W's fitted energy and O₂'s fitted energy.", "Magnetism: no moments survive from a start with parallel spins.", "Occupations of the d shells' natural orbitals, out of 1 for each spin, with U = 6.2 eV on W: W, 0.39, 0.38, 0.34 × 2, 0.33 in both spins.", "Band gap (PBE+U): 3.67 eV, indirect, from a point near k = (0.12, 1, −0.24) to a point near k = (0, 0.37, 0). The least direct gap is 3.70 eV, at a point near k = (0, 1, 0.13). Here k is in the reciprocal axes of the conventional cell."]}, "run_times": {"this_calculation": ["PBE+U single point, 2 runs (24 atoms): 13 s (3×3×3 k-mesh, spin-polarised) and 20 s (5×5×5 k-mesh) on 4 vCPUs (AMD EPYC).", "PBE+U relaxation (24 atoms, 3×3×3 k-mesh, 8 steps): 18 s on 4 vCPUs (AMD EPYC).", "PBE+U single point with band energies, 2 runs (24 atoms, 5×5×5 k-mesh): 8 s (bands at 25 k-points) and 65 s (bands at 77 k-points) on 16 vCPUs.", "Together these used 23 vCPU-minutes."]}}